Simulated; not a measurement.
{"title": "Electromigration: the electrons' wind on dissolved Ru as it jumps into a vacancy of Au", "method": "Plane-wave PAW DFT, at 570 eV with a Fermi–Dirac smearing of 0.1 eV and no spin–orbit coupling, in a cell of 64 sites at the cold lattice. r²SCAN relaxed this named jump's ends, from shaken starts, and its path, by a nudged elastic band of five images, and searched its start and top for lower electronic states. Other routes through the crystal weren't searched here. On a spline through that band, and with no further relaxation, 23 images (half of them by symmetry) gave self-consistent Hamiltonians on 4×4×4 k-points, which the program projected on s, p and d orbitals on 2×2×2. The highest energy is that of a parabola through the top three. The wind is from our own script, and not from that program. It sets each Hamiltonian into the infinite crystal, solves for the scattered waves at the Fermi level (broadened by 0.06 eV) to all orders, fills them as a current would with one relaxation time for all, in both spins, and sums their work on the atom and its yielding neighbours. Between images it interpolates the Hamiltonians by a cubic, and takes more points of that wherever the force peaks. PBEsol and RPBE take the same path, scaled to each one's own volume of the crystal, and start from the same spin state. In r²SCAN we ran the images again and followed the atom's d shell. A search for lower states, which alone had fewer k-points, gave a further start at the first image and the middle one. Wherever an orbital's filling changed by over 0.2 between two images, or the shell's moment by over 0.5 μB, each one's state started a run at the other, and images were added between them unless both states lasted. The lowest state found is taken at each place, to within 2 meV. Each state has its own cubic, and a switch runs along a straight line between two Hamiltonians. This is a jump in the bulk, whereas atoms in a thin line mostly move along its boundaries and faces.", "our tests": "From cells of 64 sites to ones of 108 or 125, r²SCAN's K changed by 1 to 11% for the own atoms of Al, Cu and Mo, by 9 µΩ·cm (over half of a value near zero) for Rh's, and by 40% for Ni in NiAl. From about 100 sites to twice as many, it changed by 7% for that jump and by 4% for one of Al in CuAl2. Twice as many images changed it by 2% or less for Mn in Cu and Nb in Al3Nb, by 3 and 12 µΩ·cm (17% and nearly all, of values near zero) for Ir in IrAl and Rh in RhSi, and by 6 to 48% for Co in Cu, Rh, Ir, W and Co2Si, whose electronic state seems to switch on the way. A band of 11 images changed it by at most 5% in five crooked jumps, and twice the broadening raised Mo's by 11%. On unrelaxed jumps in PBEsol, a rough second route through the program's own linear response gave the force at the top within about 15% in Cu and Al and 35% in Mo. The single relaxation time is untested, and matters most where electrons and holes nearly cancel.", "lab check": "This method missed its lab check. Against 14 firmly measured effective charges times resistivities, nearly all in noble or simple metals, the main method had the wrong sign in 1 (sodium, whose cold cell distorted), and erred by a factor of 1.7 on average, with a wrong sign counted as tenfold. Against 14 less certain ones it had the wrong sign in 4, and the factor was 3.3. In transition metals its sign was wrong in 3 of 4. Most measurements include the direct force, and laboratories differ severalfold. We found none for Ru, Mo, Rh, Ir, W or a compound.", "host": {"formula": "Au", "structure": "fcc", "space group": "Fm-3m (225)", "a, b and c in r²SCAN, Å": [4.124, 4.124, 4.124]}, "jump": {"sites": "from the Au site to another", "length, Å": 2.92, "in units of a, b and c": [0.0, 0.5, 0.5]}, "result": {"about": "K is the current's work over the whole jump, divided by the jump's length, the charge e and the current density. It's negative where the atom is pushed along the electrons' flow, towards the anode, and K over the metal's resistivity is the wind's part of this jump's effective charge Z*. The field's direct force isn't in it. An element's measured Z* combines all the jumps that carry it through the crystal, and a solute's also has the flow of vacancies around it.", "the wind's coefficient K, in µΩ·cm, for a current along the jump": {"r²SCAN": -299, "PBEsol": -583, "RPBE": -518}, "K with the Fermi level 0.05 eV lower and higher, in r²SCAN": [-298, -302], "direction": "As calculated, with the current along the jump, the wind pushes it along the electrons' flow in each method, and their range is 61% of their mean. This record's doubts may reach the sign too.", "the size of its mean force at 10 MA/cm², in r²SCAN, eV/µm": 0.3, "the highest energy over the start, with no current, eV": {"r²SCAN": 0.9, "PBEsol": 1.34, "RPBE": 0.94}, "rates": {"about": "The common logarithm of (kT/h) exp(−E/kT), per second, for this jump once the vacancy is there, with the highest energy as E. The prefactor is assumed, so it may be a power of ten or two off. In our tests, larger cells changed such barriers by up to 7%, or by up to about 2.5 powers of ten at 105 °C.", "105 °C": {"r²SCAN": 0.9, "PBEsol": -5.0, "RPBE": 0.4}, "400 °C": {"r²SCAN": 6.4, "PBEsol": 3.1, "RPBE": 6.1}}}, "along the path, in r²SCAN": {"the atom's progress along the jump at each image, Å": [-0.06, -0.01, 0.06, 0.14, 0.26, 0.4, 0.57, 0.74, 0.92, 1.1, 1.28, 1.46, 1.63, 1.81, 1.99, 2.17, 2.35, 2.51, 2.66, 2.77, 2.86, 2.92, 2.98], "energy at each image, eV": [0.0, 0.0, 0.02, 0.08, 0.16, 0.3, 0.48, 0.67, 0.79, 0.85, 0.88, 0.9, 0.88, 0.85, 0.79, 0.67, 0.48, 0.3, 0.16, 0.08, 0.02, 0.0, 0.0], "K in each stretch between images, µΩ·cm (none where the atom advances under 0.08 Å, though the work there counts in the whole)": [null, null, -313, -289, -277, -269, -392, -248, -264, -254, -248, -248, -254, -263, -249, -389, -270, -275, -291, -313, null, null], "its nearest atoms in r²SCAN, Å": {"at the start": ["1 Au at 2.81", "2 Au at 2.82", "2 Au at 2.83", "4 Au at 2.86", "2 Au at 2.87"], "at the top": ["4 Au at 2.67", "3 Au at 2.95", "1 Au at 2.96"]}, "its moment at each image, μB": [1.9, 1.9, 1.9, 2.0, 2.0, 2.1, 2.1, 2.1, 2.3, 2.3, 2.3, 2.3, 2.3, 2.3, 2.3, 2.1, 2.1, 2.1, 2.0, 2.0, 1.9, 1.9, 1.9], "the whole defect's resistivity, µΩ·cm per at.%": {"by our script, with Ziman's formula, along the jump": {"at the start": 7.77, "at the middle image": 6.41}, "at the start, as a mean over directions": {"by that formula": 7.63, "by the program's own solver, in r²SCAN": 7.46}}}, "the states of the atom's d shell": {"our tests": "Our tests above were made without following the states. With that, about 30% more images changed r²SCAN's K by at most 2 µΩ·cm (4%) for Co in Cu, Rh, Ir and W. A state that no start or search reaches would still be missed.", "r²SCAN": {"self-consistent runs": 23, "switches in the path's first half": [{"the atom's progress, Å": 0.61, "made": "where the two states' energies cross or tie", "largest change in one orbital's filling (or 0.4 of that in the moment, if more)": 0.4, "its share of K, with its mirror image's, µΩ·cm": -11}]}}, "doubts": ["Some of these results are doubtful; see the notes after them."], "series": ["The electrons' wind on dissolved Ru in conductors for wiring", "The electrons' wind on atoms that jump 2.92 Å into a vacancy of Au"], "structures, in r²SCAN": {"crystal": {"primitive vectors, Å": [[0.0, 2.0622, 2.0622], [2.0622, 0.0, 2.0622], [2.0622, 2.0622, 0.0]], "atoms, Å": ["Au 0 0 0"], "supercell, in primitive vectors": [[4, 0, 0], [0, 4, 0], [0, 0, 4]]}, "the jump's two sites, Å": [[0.0, 0.0, 0.0], [0.0, 2.0622, 2.0622]], "the atom and its nearest at the start, from its first site": ["Ru -0.005 -0.044 -0.043", "Au 0 -2.031 -2.032", "Au -1.92 2.022 0.067", "Au -1.913 0.061 2.031", "Au 1.917 2.025 0.057", "Au 1.92 0.067 2.025", "Au 2.047 -2.03 -0.002", "Au -2.052 -0.002 -2.037", "Au -2.05 -2.044 0.006", "Au 0.004 -2.031 2.02", "Au -0.006 2.016 -2.034", "Au 2.045 0.005 -2.044", "Au -0.002 -4.149 0.001", "Au -4.114 0.005 0.01", "Au -0.002 0 -4.153", "Au 4.114 0.012 0.007", "Au 0.001 4.121 0.039", "Au 0.004 0.038 4.127"], "the atom and its nearest at the top, from its first site": ["Ru 0 1.032 1.031", "Au 2.25 2.056 0.011", "Au 2.247 0.007 2.056", "Au -2.249 0.007 2.051", "Au -2.249 2.056 0.006", "Au 0.008 3.857 0.195", "Au -0.008 -1.795 1.867", "Au 0.004 1.875 -1.8", "Au -0.004 0.186 3.864", "Au -2.074 2.07 4.058", "Au -2.073 4.059 2.072", "Au 2.075 -0.008 -1.996", "Au 2.072 -1.997 -0.009", "Au 2.073 2.069 4.065", "Au -2.073 -0.007 -2.004", "Au -2.077 -2 -0.015", "Au 2.078 4.063 2.077", "Au 0 4.045 4.048", "Au 0 -1.983 -1.986"]}, "notes_on_the_results": {"doubts": ["The band itself, on fewer k-points, had its top at 1.28 eV.", "In r²SCAN the atom's d shell abruptly changes its filling, so K is rough. The straight line between two Hamiltonians is an assumption, and these runs can't say whether a real atom has such states. ", "The functionals differ widely here. A magnetic defect's scattering depends on how near each puts its spin-split levels to the Fermi level, so the first one's value is no surer than the others'.", "The search found moments, which the wind's runs have, but the path was relaxed without them.", "Even the cell's outer half moves by 0.07 Å (rms), so the strain fills the cell. "]}, "run_times": ["r²SCAN relaxation of the perfect crystal (1 atoms): 6 s on 8 vCPUs (AMD EPYC).", "r²SCAN relaxations and nudged elastic band in the DFT code (63 atoms): 5,572 s on 16 vCPUs (Intel Xeon Platinum 8488C).", "r²SCAN single points along a jump, with their models in local orbitals, in the DFT code (63 atoms): 6,363 s on 16 vCPUs (Intel Xeon).", "r²SCAN single points along a jump, with their models in local orbitals, in the DFT code (63 atoms): 950 s on one H100.", "PBEsol stresses of the perfect crystal, for its volume, in the DFT code (1 atoms): 8 s on 8 vCPUs (AMD EPYC).", "PBEsol single points along a jump, with their models in local orbitals, in the DFT code (63 atoms): 3,565 s on 16 vCPUs (Intel Xeon 6975P-C).", "RPBE stresses of the perfect crystal, for its volume, in the DFT code (1 atoms): 7 s on 8 vCPUs (AMD EPYC).", "RPBE single points along a jump, with their models in local orbitals, in the DFT code (63 atoms): 5,752 s on 16 vCPUs (AMD EPYC 9755).", "r²SCAN residual resistivity in the DFT code (63 atoms): 432 s on 16 vCPUs (Intel Xeon 6975P-C)."]}